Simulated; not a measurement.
{"formula": "Rb3Na2RhF9", "space_group": "P-3m1", "property": "electric field gradients and quadrupole couplings", "method": {"name": "r²SCAN", "program": "dft", "known_error": "In our tests on 74 crystals, none a known magnet or with a U, 83 quadrupole couplings lay typically 10% from the measured ones, but small ones can be far off, and in four salts with nearly degenerate d orbitals Fe's Mössbauer splittings were mostly 1.6 to 3 times too large."}, "notes": ["The gradients are for atoms at rest. Vzz is the tensor's principal value of largest size. A coupling is the size of eQVzz/h, for the isotope's tabulated quadrupole moment Q (Stone, IAEA, INDC(NDS)-0833, 2021). A site's number counts its element's sites in the structure's order.", "The remaining notes are on the crystal's structure and ground state.", "r²SCAN can choose the wrong magnetic order, or give one to a crystal that really has none."], "caution": "The crystal's structure or ground state is in some doubt; see the notes after the results.", "values": {"sites": {"Rb1": {"Vzz_1e21_V_per_m2": 5.12, "asymmetry": 0.04, "isotope": "87Rb", "quadrupole_coupling_size_MHz": 16.5, "highest_NQR_line_MHz": 8.27}, "Rb2": {"Vzz_1e21_V_per_m2": -3.25, "asymmetry": 0.36, "isotope": "87Rb", "quadrupole_coupling_size_MHz": 10.5, "highest_NQR_line_MHz": 5.35}, "Na": {"Vzz_1e21_V_per_m2": 0.27, "asymmetry": 0.01, "Vzz_axis": "at 51° to its shortest bond (to F)", "isotope": "23Na", "quadrupole_coupling_size_MHz": 0.669, "highest_NQR_line_MHz": 0.334}, "Rh": {"Vzz_1e21_V_per_m2": -26.3, "asymmetry": 0.04}, "F1": {"Vzz_1e21_V_per_m2": -1.75, "asymmetry": 0.52}, "F2": {"Vzz_1e21_V_per_m2": 18.1, "asymmetry": 0.0}}}, "structure": {"cell": {"a": 6.105, "c": 7.499}, "sites": [["Rb", "1a", 0, 0, 0], ["Rb", "2d", "1/3", "2/3", 0.28], ["Na", "2d", "1/3", "2/3", 0.8344], ["Rh", "1b", 0, 0, 0.5], ["F", "3e", 0.5, 0, 0], ["F", "6i", 0.1495, 0.8505, 0.6457]], "relaxed_in": "r²SCAN", "starting_structure": "a calculated one from the Alexandria database"}, "ground_state": {"method": "r²SCAN", "program": "dft", "energy_above_hull_meV_per_atom": 27, "magnetic_order": "antiferromagnetic", "kind_of_order_is_decided_in_this_method": false}, "notes_on_the_results": {"notes": ["The gradients are those of the magnetic state, whose order, uneven filling of the orbitals or slight distortion can give a site a gradient or an asymmetry that the structure's symmetry forbids. Where it makes a site's atoms differ, the largest is given. Vzz runs from −1.75 to −1.56 at F1 and from +16.0 to +18.1 at F2. An NQR line leaves out the hyperfine field of that order, which would split it.", "The remaining notes are on the crystal's structure and ground state.", "The magnetic order is undecided, since the lowest states are too close to rank with confidence.", "A distortion to a lower symmetry strains the crystal by up to 0.5% and shifts atoms by up to 0.05 Å, which is averaged out in the structure that is given.", "Without a U, the gap in r²SCAN of a compound with moments on an open d shell can be several times too narrow.", "The ground state leaves out spin–orbit coupling, which is strong on Rh, and can change or remove the moments, and with them the order and any gap."]}, "run_times": {"this_property": ["r²SCAN single point with electric field gradients (30 atoms, 90 k-points, spin-polarised): 2.8 min on 16 vCPUs (Intel Xeon)."]}}